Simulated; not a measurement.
{"formula": "Sc8Co2In", "space_group": "Imm2", "property": "electric field gradients and quadrupole couplings", "method": {"name": "r²SCAN", "program": "dft", "known_error": "In our tests on 74 crystals, none a known magnet or with a U, 83 quadrupole couplings lay typically 10% from the measured ones, but small ones can be far off, and in four salts with nearly degenerate d orbitals Fe's Mössbauer splittings were mostly 1.6 to 3 times too large."}, "notes": ["The gradients are for atoms at rest. Vzz is the tensor's principal value of largest size. A coupling is the size of eQVzz/h, for the isotope's tabulated quadrupole moment Q (Stone, IAEA, INDC(NDS)-0833, 2021). A site's number counts its element's sites in the structure's order.", "Spin–orbit coupling is left out, which can move the gradients at and beside In. In our tests it moved some heavy elements' by next to nothing, and Bi's in Bi₂Se₃ by over half.", "The gradients are those of the magnetic state, whose order, uneven filling of the orbitals or slight distortion can give a site a gradient or an asymmetry that the structure's symmetry forbids. Where it makes a site's atoms differ, the largest is given. An NQR line leaves out the hyperfine field of that order, which would split it.", "The remaining notes are on the crystal's structure and ground state.", "r²SCAN puts the magnetic metals Cr, Fe and Co too low in energy beside many of their compounds, so one that has been made can seem unstable, most of all where that element is among its competing phases.", "r²SCAN can give a metal moments that are too large, or that the real one lacks, and can choose the wrong order."], "caution": "Some of these results are doubtful; see the notes after them.", "structure": {"cell": {"a": 4.899, "b": 14.779, "c": 6.338}, "sites": [["Sc", "2a", 0, 0, 0], ["Sc", "2b", 0, 0.5, 0.2422], ["Sc", "4d", 0, 0.1722, 0.6445], ["Sc", "4d", 0, 0.21, 0.1059], ["Sc", "4d", 0, 0.3893, 0.7824], ["Co", "4d", 0, 0.3292, 0.4056], ["In", "2a", 0, 0, 0.443]], "relaxed_in": "r²SCAN", "starting_structure": "a calculated one from the Alexandria database"}, "values": {"sites": {"Sc1": {"Vzz_1e21_V_per_m2": -1.56, "asymmetry": 0.3, "isotope": "45Sc", "quadrupole_coupling_size_MHz": 8.31, "highest_NQR_line_MHz": 1.76}, "Sc2": {"Vzz_1e21_V_per_m2": -4.04, "asymmetry": 0.37, "isotope": "45Sc", "quadrupole_coupling_size_MHz": 21.5, "highest_NQR_line_MHz": 4.54}, "Sc3": {"Vzz_1e21_V_per_m2": -2.03, "asymmetry": 0.76, "isotope": "45Sc", "quadrupole_coupling_size_MHz": 10.8, "highest_NQR_line_MHz": 2.17}, "Sc4": {"Vzz_1e21_V_per_m2": 2.76, "asymmetry": 0.34, "isotope": "45Sc", "quadrupole_coupling_size_MHz": 14.7, "highest_NQR_line_MHz": 3.11}, "Sc5": {"Vzz_1e21_V_per_m2": -2.21, "asymmetry": 0.5, "isotope": "45Sc", "quadrupole_coupling_size_MHz": 11.8, "highest_NQR_line_MHz": 2.46}, "Co": {"Vzz_1e21_V_per_m2": 3.65, "asymmetry": 0.7, "isotope": "59Co", "quadrupole_coupling_size_MHz": 37.1, "highest_NQR_line_MHz": 7.54}, "In": {"Vzz_1e21_V_per_m2": -6.63, "asymmetry": 0.73, "Vzz_axis": "along a", "isotope": "115In", "quadrupole_coupling_size_MHz": 124, "highest_NQR_line_MHz": 19.7}}}, "ground_state": {"method": "r²SCAN", "program": "dft", "energy_above_hull_meV_per_atom": 60, "magnetic_order": "antiferromagnetic"}, "notes_on_the_results": {"notes": ["By Löwdin's projections, In's p orbital along the axis of Vzz holds 1.12 electrons, and the two across it 1.03 each on average. These counts move charge from anions to cations, so they compare only between sites with like neighbours, and to about 0.03 electron. In our tests an imbalance of under 0.2 electron followed the gradient poorly.", "At Sc1, Sc2, Sc3, Sc4, Sc5 and Co, a coarser mesh of k-points may change the gradient by up to a quarter, or by 0.04 × 10²¹ V/m² where it is small."]}, "run_times": {"this_property": ["r²SCAN single point with electric field gradients, 2 runs (22 atoms, spin-polarised): 2.0 min (210 k-points) and 2.6 min (378 k-points) on 16 vCPUs (AMD EPYC).", "r²SCAN single point (22 atoms, 216 k-points, spin-polarised): 1.9 min on 16 vCPUs (AMD EPYC).", "Together these used 1.7 vCPU-hours."]}}